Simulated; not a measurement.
{"formula": "BiAlO3", "space_group": "P2_1/c", "property": "Bader charges", "method": {"name": "r²SCAN, with Bader's analysis of the density", "program": "our DFT code", "known_error": "In our tests on over 100 crystals, our DFT code's and VASP's mean charges of an element differed by 0.01 e in the median, and by about 0.3 e at most, in perchlorates, where our DFT code's match a calculation with all the electrons."}, "notes": ["Sites are numbered by element in the order of the structure's list, and are given only where an element's atoms differ by 0.05 e or more.", "A Bader charge is not an oxidation state: in a salt it's usually smaller, and in an alloy it also counts how the atoms share the space.", "Our own script averages the atoms' charges, and gives any maximum of the density on a bond between two like atoms of a non-metal or metalloid to those atoms.", "The values leave out spin–orbit coupling.", "The remaining notes are on the crystal's structure and ground state.", "With spin–orbit coupling a gap in r²SCAN is usually too narrow, so it needn't be nearer the real one than the gap without."], "caution": "The crystal's structure or ground state is in some doubt; see the notes after the results.", "values": {"mean_charges_e": {"Bi": 1.95, "Al": 2.57, "O": -1.5}, "charges_of_unlike_sites_e": {"O1": -1.43, "O2": -1.52, "O3": -1.56}, "mean_basin_volumes_Å3": {"Bi": 20.3, "Al": 3.5, "O": 15.2}}, "structure": {"cell": {"a": 7.154, "b": 5.027, "c": 8.712, "beta": 117.71}, "sites": [["Bi", "4e", 0.2103, 0.2235, 0.1193], ["Al", "4e", 0.4057, 0.7399, 0.4871], ["O", "4e", 0.1531, 0.6453, 0.472], ["O", "4e", 0.3348, 0.0708, 0.382], ["O", "4e", 0.4769, 0.5474, 0.3478]], "relaxed_in": "r²SCAN", "starting_structure": "a calculated one from the Alexandria database"}, "ground_state": {"method": "r²SCAN", "program": "our DFT code", "energy_above_hull_meV_per_atom": 103, "magnetic_order": "none"}, "notes_on_the_results": {"notes": ["The remaining notes are on the crystal's structure and ground state.", "Another structure of this formula, one built by analogy with a form of BiGaO₃, in space group Pcca, lies 57 meV per atom below the crystal.", "Another structure of this formula, a measured one (COD 4002369) in space group R3c, lies 50 meV per atom below the crystal.", "Without spin–orbit coupling, a wide gap in r²SCAN of an oxide of Bi is typically within about 10% of the measured edge of absorption."]}, "run_times": {"this_property": ["Our DFT code, r²SCAN single point with Bader charges (20 atoms, 144 k-points): 10 s on 16 vCPUs (Intel Xeon)."]}}